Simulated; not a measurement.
{"formula": "BaLaPuO6", "space_group": "P-31c", "property": "magnetic ground state among collinear orders", "method": {"name": "r²SCAN+U (U = 1 eV on Pu)", "program": "dft", "known_error": "Our tests don't give its error for the magnetic order of a compound of Np or Pu, and it can choose the wrong order, or give one to a crystal that really has none."}, "notes": ["The moments are spins alone, and a site's is that within a sphere whose radius is about 0.4 of its atom's shortest bond.", "The values with spin–orbit coupling rest on a further run, with no atom moved and the spins started along c. All the others leave it out. A small change in an actinide's spin doesn't show that the coupling matters little.", "The moments on plutonium are the spins alone, without the orbital moment, which opposes the spin and is usually as large or larger. The real moments on plutonium, and their order, may be quite different, or they may vanish.", "This is the lowest state found from seven collinear starts.", "With spin–orbit coupling a gap in r²SCAN+U is usually too narrow, so it needn't be nearer the real one than the gap without."], "caution": "Some of these results are doubtful; see the notes after them.", "values": {"magnetic_order": "ferromagnetic", "kind_of_order_is_decided_in_this_method": false, "net_moment_μB_per_formula_unit": 1.0, "magnetisation_T": 0.071, "site_moments_μB": {"Pu": 1.25, "O": -0.08}, "with_spin_orbit": {"sizes_of_spin_moments_μB": {"Pu": 1.13}, "net_spin_moment_μB_per_formula_unit": 0.96}, "without_it_on_the_same_k_points": {"sizes_of_spin_moments_μB": {"Pu": 1.25}, "net_spin_moment_μB_per_formula_unit": 1.0}}, "structure": {"cell": {"a": 6.09, "c": 10.26}, "sites": [["Ba", "2b", 0, 0, 0], ["La", "2c", "1/3", "2/3", 0.25], ["Pu", "2d", "2/3", "1/3", 0.25], ["O", "12i", 0.0493, 0.3975, 0.6446]], "relaxed_in": "r²SCAN+U (U = 1 eV on Pu)", "starting_structure": "a calculated one from the Alexandria database"}, "ground_state": {"method": "r²SCAN+U", "program": "dft", "energy_above_hull_meV_per_atom": 105}, "notes_on_the_results": {"notes": ["The lowest orders that were compared lie within 1 meV per magnetic atom of each other, so in this method the crystal would order only below about 10 K, if at all, unless other pairs of spins couple more strongly.", "The magnetic order is undecided, since the lowest states are too close to rank with confidence. One of them has opposed spins and no net moment, and the values are for another.", "The electrons with a U may settle in several states, and this is the lowest that a search found in this cell."]}}